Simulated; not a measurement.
{"formula": "ErZnAl", "space_group": "P6_3/mmc", "property": "orbital make-up of the electronic states", "method": {"name": "r²SCAN, with Löwdin's projections of the states", "program": "our DFT code", "known_error": "In our tests on 61 crystals, our DFT code and VASP agreed within 0.05 eV on a centre and 1 point on a share nine times in ten, but another choice of orbitals often changes a share by 10 to 60% of itself, and typically moves a centre by 0.1 eV, or by 0.3 for an early metal's d and 0.7 for a metal's p."}, "notes": ["Our DFT code projects the states on free atoms' orbitals, made orthogonal by Löwdin's method, and our own script averages over energy, so counts and shares are approximate.", "A shell's centre is the mean energy of the middle 80% of its filled states, over all its element's atoms, and its marks are the means around their 10% and 90% points. Its count includes its share of the bonds, so a formally empty shell has one too.", "In our tests against measurement (in arXiv:1505.05245 and arXiv:2007.11150), r²SCAN put the d states of Zn and Cd 1.6 to 3.2 eV too high.", "Energies are from the Fermi level, and states are counted down to −17 eV. A shell may have gaps between its marks, so its centre is a mean and needn't be a level. Weight in a distant band can pull a mark far out, and the centre too.", "Densities of states are of both spins, and are converged to about 5%, except beside narrow peaks and in dips. Those at the Fermi level are averaged over about 0.1 eV, so beside a steep edge they take in its tail.", "The rest of the states lies in shells that aren't named, such as most elements' outer s, or in no orbital, as between the atoms. Most metals' empty p shells aren't projected on, so their neighbours' counts and shares take in part of that weight.", "The d shell of Er is wide enough to take in part of the neighbours' states, so its weight in the filled states and at the Fermi level can be too high.", "The remaining notes are on the crystal's structure and ground state.", "A real form can lie above another if it is made at high pressure or temperature. DFT can also misrank two forms, as r²SCAN puts rutile above anatase, and hcp Co above bcc.", "Er is calculated as trivalent, with its 4f electrons held in the core, so their moment and levels are left out. Its PAW file is pslibrary's, regenerated with an added f projector that was set by agreement with VASP."], "caution": "The crystal's structure or ground state is in some doubt; see the notes after the results.", "values": {"filled_shells": {"Er 5d": {"electrons_per_atom": 2.4, "centre_eV": -2.04, "lower_mark_eV": -5.8, "upper_mark_eV": -0.2}, "Zn 3d": {"electrons_per_atom": 9.9, "centre_eV": -7.37, "lower_mark_eV": -7.6, "upper_mark_eV": -7.2}, "Al 3p": {"electrons_per_atom": 2.8, "centre_eV": -2.19, "lower_mark_eV": -5.9, "upper_mark_eV": -0.5}}, "states_at_the_fermi_level_per_eV_per_atom": 0.6, "mean_states_per_eV_per_atom_in_ranges_from_the_fermi_level": {"−1.5 to 0 eV": 0.61, "−0.3 to 0 eV": 0.63, "0 to 0.3 eV": 0.43, "0 to 1.5 eV": 0.36}, "shares_at_the_fermi_level_percent": {"Er 5d": 66, "Al 3p": 23, "Zn 3d": 1, "the rest": 9}, "states_at_the_fermi_level_per_eV_per_atom_of_its_element": {"Er 5d": 1.2, "Zn 3d": 0.027, "Al 3p": 0.42}}, "structure": {"cell": {"a": 4.412, "c": 7.1}, "sites": [["Er", "2a", 0, 0, 0], ["Zn", "2c", "1/3", "2/3", 0.25], ["Al", "2d", "1/3", "2/3", 0.75]], "relaxed_in": "r²SCAN", "starting_structure": "a calculated one from the Materials Project"}, "ground_state": {"method": "r²SCAN", "program": "our DFT code", "energy_above_hull_meV_per_atom": 27, "magnetic_order_without_4f_moments": "none"}, "notes_on_the_results": {"notes": ["Within 1.5 eV of the Fermi level the density of states, per eV and atom and averaged over about 0.1 eV, is highest (0.72) at −1.00 eV. It stays above half of that from −2.18 to +0.58 eV, which reaches beyond those 1.5 eV. Within 1.5 eV of the Fermi level it is lowest (0.24) at +1.35 eV.", "The remaining notes are on the crystal's structure and ground state.", "The crystal lies 27 meV per atom above another structure of this formula, one built by analogy with a form of ErZnGa, in space group P6_3mc."]}, "run_times": {"this_property": ["Our DFT code, r²SCAN single point with density of states (6 atoms, 405 k-points, 2,890-point k-mesh for the density of states): 42 s on 4 vCPUs (Intel Xeon)."]}}